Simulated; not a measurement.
{"formula": "TiRuF6", "space_group": "R-3", "property": "band gap under pressure", "method": {"name": "r²SCAN+U (U = 1.4 eV on Ti), from cells of slightly less and more volume with the shape and atoms relaxed, at 0 K", "program": "dft", "known_error": "In our tests of r²SCAN on nine mostly stiff crystals without moments, the gap's dE/d ln V was on average 1.0 eV from the measured one and its dE/dP 7 meV per GPa, though a soft crystal's error per GPa can be many times that."}, "notes": ["The remaining notes are on the crystal's structure and ground state.", "In our tests on five chlorides and bromides, the gap in r²SCAN with a U was up to 1.5 eV too narrow. We have tested no fluoride, whose gap may be several eV too narrow."], "caution": "Some of these results are doubtful; see the notes after them.", "structure": {"cell": {"a": 5.123, "c": 13.739}, "sites": [["Ti", "3a", 0, 0, 0], ["Ru", "3b", 0, 0, 0.5], ["F", "18f", 0.0148, 0.3863, 0.7462]], "relaxed_in": "r²SCAN+U (U = 1.4 eV on Ti)", "starting_structure": "a calculated one from the Alexandria database"}, "values": {"gap_slope_with_pressure_meV_per_GPa": -61.7, "gap_slope_with_log_volume_eV": 1.24, "least_direct_gap_slope_with_log_volume_eV": 0.54, "hydrostatic_bulk_modulus_GPa": 20.1}, "ground_state": {"method": "r²SCAN+U", "program": "dft", "energy_above_hull_meV_per_atom": 69, "band_gap_eV": 0.94, "magnetic_order": "none"}, "notes_on_the_results": {"notes": ["With 2% less and more volume (steps of 0.02 in ln V), and the shape and atoms relaxed, the pressure changes by +0.42 and −0.38 GPa, which is a bulk modulus of 20.1 GPa. Each 1% of volume changes a by 0.53% and c by −0.05%.", "The r²SCAN+U gap changes by −24 meV when squeezed and by +26 meV when stretched, so dE/d ln V is 1.24 eV and dE/dP is −61.7 meV per GPa.", "The least direct gap changes by −10 meV when squeezed and by +12 meV when stretched, so its dE/d ln V is 0.54 eV and its dE/dP is −27.1 meV per GPa.", "A slope of under 1 eV in the volume is within the method's error, so even its sign is unsure."]}, "run_times": {"this_property": ["r²SCAN+U relaxation in a fixed cell, 5 runs (8 atoms, 432 k-points): from 3 s (1 step) to 12 s (4 steps) on 16 vCPUs (AMD EPYC), summing to 41 s.", "r²SCAN+U single point with band energies, 3 runs (8 atoms, 432 k-points, bands at 43 k-points): 9 s each on 4 vCPUs (AMD EPYC), summing to 27 s.", "Together these used 13 vCPU-minutes."]}}